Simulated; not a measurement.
{"fragment": "Me-amd", "formula": "C4H9N2", "covered_by": "Cl*, 6 in the cell, or 5.2 a nm²", "abbreviations": {"Me-amd": "N,N'-dimethylacetamidinate, C4H9N2"}, "face": "NiSi₂(111)", "about": "Part of a network of reactions for the thermal atomic layer deposition of NiSi2 on itself. The slab was cut from the crystal at rev-vdW-DF2's lattice (a = 5.437 Å), and is 10.9 Å thick, with its lowest 50% of atoms held and Si outermost. In rev-vdW-DF2 it had the lowest surface energy of 18 endings of 9 low-index faces that aren't polar, each in its smallest cell, at chemical potentials midway between those of the film's equilibria with its two neighbouring solids. In rev-vdW-DF2's tests of this slab with Cl, CO and an adatom, a finer k-mesh than the energies' moved an energy of adsorption by up to 0.02 eV (2.5%), a wider cell (where the site was the same) by 0.009 eV (1.1%), and more held layers by 0.01 eV (1.2%), where the percentages are of those energies' mean size.", "method": "Plane-wave PAW DFT in our DFT code. rev-vdW-DF2 made the structures and vibrations, from starts that learned potentials proposed, and r²SCAN+rVV10, optB88-vdW and RPBE are single points on those structures. optB88-vdW is close kin to rev-vdW-DF2, so their agreement shows little. RPBE has no dispersion, so it binds large fragments too weakly, to the slab and to each other. A star marks what is adsorbed. Energies are electronic, with no zero-point energy unless they say so. PET-MAD ran with D3 dispersion. The slab is Ni36Si72, with its lowest 54 atoms held, in a cell of 1.15 nm² by 27.5 Å, with a dipole correction. Its k-mesh is 2×2 shifted for structures and 3×3 shifted for energies, which are extrapolated from a Gaussian smearing of 0.2 eV. Each energy had a search for lower electronic states. rev-vdW-DF2's also tested for a magnet, and the other methods have spin only where it found one. In a bond or a structure the slab's atoms are marked (s) and the layer's (l), and z is from the slab's highest atom under the layer alone. Atoms count as bonded within 1.22 times the sum of their covalent radii plus 0.1 Å, and hollows of different stacking aren't told apart. Wavenumbers are with the slab held still, so by the reduced mass the stretch of a bond to one of its atoms is too low, by up to about half where that atom is much the lighter. The layer is held still too, so the stretch of a heavy atom's bond to one of its light atoms can be several times too low. The layer's copies are spectators, and whatever the equation names is added to them. Every structure has that same count, which stay whole on the slab but are arranged anew, and its energy is taken against the layer alone, as its own search arranged it, which needn't be the lowest way. What is added can squeeze the spectators into the rest of a small cell, which can cost more than on a wide face at this coverage. Only a metal atom that is added, bare or in a complex, may bond to spectators, and not if one of its ligands is their like. Any other bond to one counts as another species, and so as another step. Whether such a layer would form, or last at a process's temperature, isn't tested here.", "the_layer_alone_in_rev-vdW-DF2": {"copies_by_their_bonds": {"Cl to 1 Si": 6}}, "known_errors": ["Against 9 binding energies of H, O and small molecules on Ru, Rh and Ir, derived from measurements, the mean absolute error was 0.33 eV (29% of the mean size) in rev-vdW-DF2, 0.49 (43%) in r²SCAN+rVV10, 0.33 (29%) in optB88-vdW and 0.29 (25%) in RPBE. In rev-vdW-DF2, all of them were too strong. RPBE's error is mostly that of NH₃ and two alkanes, which it binds too weakly or not at all. In rev-vdW-DF2, 7 differences between them of over 0.2 eV (0.61 on average) were 25% off, and 100% had the right sign. So rev-vdW-DF2 missed our pass mark (0.2 eV and 25%, with differences under 50% off and 85% right in sign). Trends between faces are barely tested. No measured case had a halogen, a precursor or a large ligand, or was on Mo or a compound.", "That check is of clean faces. Among spectators only two values were checked, water's binding among O on Ru and CO's barrier to burning among O on Rh (with 0.44 of a layer, against the measured 0.5), and the mean absolute error was 0.18 eV (20% of the mean size) in rev-vdW-DF2, 0.33 (37%) in r²SCAN+rVV10, 0.18 (21%) in optB88-vdW and 0.27 (30%) in RPBE. These are too few for a pass.", "A lower arrangement may exist. A fragment that is no step's reactant has seldom had such a start.", "Of 161 random states and tops on covered faces, a search twice as long from another seed found one lower by over 0.1 eV for 29 (18%), by 1.12 eV at most, and only a higher one for 25. It found one for 1 of the 2 that had none.", "In 14 random cases with no spin in the narrower cells, VASP's r²SCAN+rVV10 gave the saddles' heights over their two ends within 0.008 eV of this program's on average (1.0% of their mean size), and 0.04 eV at worst."], "search": "The learned potential PET-MAD relaxed 65 starts, and then 32 changes to the lowest. Some were set aside, as it broke up (2 starts). Another learned potential relaxed the lowest again. DFT relaxed 2 of the proposed structures.", "reaction": "4 CH4(g) + 2 NH3(g) → Me-amd* + 6.5 H2(g)", "its_energy_eV": {"covered": {"rev-vdW-DF2": 2.6, "r²SCAN+rVV10": 3.04, "optB88-vdW": 2.38, "RPBE": 4.87, "range": "2.49 eV, 77% of their mean size (0.66 eV without RPBE)", "signs": "agree"}, "clean": {"rev-vdW-DF2": 3.05, "r²SCAN+rVV10": 3.48, "optB88-vdW": 2.89, "RPBE": 4.9}}, "rise_from_the_clean_face_eV": {"rev-vdW-DF2": -0.45, "r²SCAN+rVV10": -0.44, "optB88-vdW": -0.51, "RPBE": -0.03, "range": "0.48 eV, 134% of their mean size (0.07 eV without RPBE)", "signs": "too near zero to tell"}, "in_rev-vdW-DF2": {"bonded": "N to 1 Si (×2)", "bonded_on_the_clean_face": "N to 1 Si (×2)", "bonds_to_the_slab_Å": {"N5–Si(s)": [1.84], "N11–Si(s)": [1.84]}, "own_bonds_Å": {"C1–N5": 1.48, "N5–C6": 1.35, "C6–C7": 1.5, "C6–N11": 1.35, "N11–C12": 1.48}, "bader_charge_e": -0.78, "bader_charges_e": {"C1": 0.3, "N5": -1.37, "C6": 1.01, "C7": 0.02, "N11": -1.37, "C12": 0.3}, "work_function_eV": {"the_layer_alone": 5.64, "with_it": 4.52}, "to_the_nearest_spectators_Å": ["H15–Cl(l) 2.91", "H3–Cl(l) 2.91", "H2–Cl(l) 3.04"], "structure_Å": "C1 0.00 0.00 2.61; H2 0.20 0.88 1.98; H3 0.95 -0.28 3.09; H4 -0.75 0.29 3.36; N5 -0.52 -1.08 1.74; C6 -1.04 -2.17 2.35; C7 -0.90 -2.25 3.84; H8 -1.76 -1.76 4.33; H9 -0.87 -3.29 4.18; H10 0.02 -1.76 4.18; N11 -1.72 -3.17 1.74; C12 -2.40 -4.16 2.61; H13 -3.03 -3.65 3.36; H14 -3.07 -4.76 1.98; H15 -1.69 -4.84 3.09; Si(s) -0.23 -0.65 -0.02; Si(s) -1.96 -3.64 -0.02; Cl(l) -0.12 -7.10 2.12; Cl(l) 3.69 -0.50 2.12; Cl(l) -2.08 2.89 2.09"}, "run_times": ["a search for a fragment's layers with the learned potential PET-MAD (126 atoms): 3,204 s on 16 vCPUs (AMD EPYC).", "anneals by molecular dynamics, and relaxations with a learned potential, and not DFT (114 atoms): 96 s on one shared H100.", "relaxations with a learned potential, and not DFT, 2 runs (114 to 129 atoms): 1 s each on one shared H100.", "rev-vdW-DF2 relaxation of a slab in our DFT code, 5 runs (114 to 129 atoms): 76 to 165 s each on 16 vCPUs (AMD EPYC, Intel Xeon).", "rev-vdW-DF2 single point on a slab in our DFT code, with a search for lower electronic states, 3 runs (114 to 129 atoms): 34 to 1,349 s each on 16 vCPUs (AMD EPYC, Intel Xeon).", "a search for a fragment's poses with the learned potential PET-MAD (123 atoms): 999 s on 16 vCPUs (AMD EPYC).", "a search for a fragment's poses among spectators with the learned potential PET-MAD (129 atoms): 1,072 s on 16 vCPUs (Intel Xeon).", "r²SCAN+rVV10 single point on a slab in our DFT code, with a search for lower electronic states, 2 runs (114 to 129 atoms): 238 to 241 s each on 16 vCPUs (AMD EPYC).", "optB88-vdW single point on a slab in our DFT code, with a search for lower electronic states, 2 runs (114 to 129 atoms): 73 to 75 s each on 16 vCPUs (AMD EPYC).", "RPBE single point on a slab in our DFT code, with a search for lower electronic states, 2 runs (114 to 129 atoms): 50 to 59 s each on 16 vCPUs (AMD EPYC).", "rev-vdW-DF2 force constants of an adsorbate by finite differences in our DFT code, 3 runs (129 atoms): 501 to 594 s each on 16 vCPUs (AMD EPYC)."]}